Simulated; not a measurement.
{"formula": "BPO4", "space_group": "I-4", "property": "point defect", "of": {"defect": "B vacancy"}, "method": {"name": "r²SCAN supercell at one k-point, searched from several starting structures in PBEsol, corrected for its size, and set against HSE06's band edges", "program": "VASP 6.6.1, with our DFT code for the band edges and the permittivity, and pydefect 0.10.1 for the correction", "known_error": "This sort of defect wasn't checked systematically, but donors' levels deeper than 0.1 eV were 0.4 eV from measured ones on average, and anion vacancies' 0.6 eV, and localised holes were up to 0.8 eV too deep; formation energies were 0.5 eV off for Schottky and Frenkel pairs, nearly all in halides, and a like calculation of neutral oxygen vacancies was 0.8 eV off."}, "notes": ["Charges from +3 to −3 were calculated, in a supercell of 78 atoms whose images lie 9.7 Å apart. There, at one mean-value k-point, away from Γ, VASP relaxed 48 defect structures with PBEsol, and then, with r²SCAN, the best at each charge that the defect held. A relaxation stops, often at its first step in the second functional, once it is predicted to gain under 4 meV more in the first or 8 meV in the second, and that gain is counted. One that runs out of steps may have up to 50 meV left. The size correction (after Kumagai and Oba) uses a static permittivity of 4.6 to 5.1 by axis.", "The remaining notes are on the crystal's structure and ground state.", "The gap in r²SCAN is typically 20 to 30% too narrow, by our tests."], "caution": "Some of these results are doubtful; see the notes after them.", "values": {"host_band_gap_eV": 9.52, "stable_charges": [-1, -2, -3], "further_charges_may_be_stable": true, "transition_levels": [{"charges": "-1/-2", "above_valence_band_eV": null, "below_conduction_band_eV": null}, {"charges": "-2/-3", "above_valence_band_eV": 5.75, "below_conduction_band_eV": 3.76, "kind": "hole localised at the defect"}], "formation_energy_with_fermi_level_at_valence_band_top_eV": {"+1": 3.49, "0": 5.77, "-1": null, "-2": 12.19, "-3": 17.95}, "formation_energy_with_fermi_level_in_mid_gap_eV": 2.68, "growth_for_these_energies": {"favours_the_defect": "most", "chemical_potentials_from_elements_at_0_K_eV": {"B": -5.82}, "in_equilibrium_with": ["O₂ gas at 1000 K and 1 bar", "solid P₂O₅ from the Materials Project"]}, "opposite_growth": {"chemical_potentials_from_elements_at_0_K_eV": {"B": -1.25}, "in_equilibrium_with": ["elemental P", "solid B₂O₃ from the Materials Project"], "adds_to_formation_energy_eV": 4.57}, "unpaired_electrons": {"-1": 2, "-2": 1, "-3": 0}, "capture_of_a_carrier": {"charge_before": -2, "captures": "electron", "zero_phonon_line_eV": 3.76, "relaxation_energy_eV": 1.48, "mean_phonon_energy_meV": 112, "huang_rhys_factor": 13.3, "classical_barrier_to_nonradiative_capture_eV": 0.88, "emission_peak_if_radiative_eV": 2.28, "emission_width_at_300_K_eV": 0.97}}, "structure": {"cell": {"a": 4.351, "c": 6.66}, "sites": [["B", "2a", 0, 0, 0], ["P", "2c", 0, 0.5, 0.25], ["O", "8g", 0.1387, 0.2414, 0.1231]], "relaxed_in": "r²SCAN", "starting_structure": "a measured one from the Crystallography Open Database"}, "ground_state": {"method": "r²SCAN", "program": "our DFT code", "energy_above_hull_meV_per_atom": 0, "magnetic_order": "none"}, "notes_on_the_results": {"notes": ["Aligned by the mean electrostatic potential, HSE06's valence-band top lies 0.91 eV below r²SCAN's, and its conduction-band bottom 0.36 eV above r²SCAN's, whose gap is 8.25 eV with the supercell's settings. Unless it is said below, a deep level stays put while those edges move, so its depth changes by that edge's shift.", "At the level (−2/−3) the hole is localised on a single O (one with 1 P neighbour). Its energy is taken from the orbital that it empties, in the distorted cell with that orbital filled, since r²SCAN would spread it out, and moves with the valence-band top from r²SCAN to HSE06.", "At a charge of −3, its 4 nearest O (at first 1.46 Å away) move about 0.3 Å outwards. At a charge of −1, with two unpaired electrons and 86% of the atoms' spin on four O, its 4 nearest O (at first 1.46 Å away) move about 0.1 Å outwards. At a charge of 0, with one unpaired electron and 87% of the atoms' spin on two O, its 4 nearest O (at first 1.46 Å away) move about 0.05 Å outwards, and two O have formed a bond of 1.48 Å. At a charge of +1, its 4 nearest O (at first 1.46 Å away) move about 0.05 Å inwards, and 4 atoms have between them formed 2 O–O bonds of 1.48 Å. At a charge of −2 the defect has the localised hole. 80% of its orbital is on one O, with 11% on another O nearby. The first O's bond to P, of 1.45 Å, lengthens by 0.09 Å.", "At a charge of −2 the defect can capture an electron from the conduction-band bottom, which frees 3.76 eV. The atoms then move, by 1.9 amu^½ Å in mass-weighted distance, and give 1.48 eV to phonons, so the emission peaks at 2.28 eV. Of that relaxation, 0.40 eV is the correction for the cell's size, mostly for the ions' polarisation beyond it. The motion and its forces are only those within the cell. By the forces that set off that motion, the phonons' mean energy is 112 meV, and so the Huang–Rhys factor is 13. That makes the band 0.96 eV wide at half its height in the cold, and 0.97 eV at 300 K. The two states' parabolas cross 0.88 eV up, which is the classical barrier to capture without light. Any error in HSE06's gap passes into these energies. Stiff modes rule the phonons' mean energy, so the Huang–Rhys factor is a lower bound. The electron is taken from its band's edge, though by this method it first traps itself in this crystal, by 1.91 eV, which would lower the zero-phonon line by as much. In our tests in GaN, this method's emission peaks were 0.15 to 0.9 eV too low.", "At a charge of 0 at least one starting structure didn't settle, or rearranged the whole cell, and is left out. At a charge of −1 or above, the vacancy's holes can bond the anions around it in many ways. So further starting structures brought those anions together, or moved one towards the empty site. The most promising new structures, if any, were also relaxed in r²SCAN, and count where it finds them clearly lower. A still lower one isn't ruled out.", "These further numbers aren't settled. A state at a charge of +2 isn't counted, since this method can't put a further, loosely held hole on the same footing as the trapped first one. If it is counted, then by r²SCAN's own states, at +3, +2, +1, 0, −1, −2 and −3, without the trapped one, (+2/+1) lies 0.08 eV above the valence-band top.", "At a charge of −1 the second hole comes out 2.44 eV less deep than the first, but from plain r²SCAN, which tends to spread such carriers. So that charge may well lie lower, and its energy and levels aren't settled. By this method a hole also traps itself in the perfect crystal, by 1.01 eV, so no more than the rest of its depth binds it to the defect. Whether a charge more positive than −1 is stable isn't known, since that turns on an energy that this method can't give.", "These numbers aren't settled, and are only for information. With the Fermi level at the valence-band top, the formation energy came out at 4.13 eV at a charge of +3 and 8.88 eV at −1. Counted from the valence-band top, the runs put the level (+1/0) at 2.28 eV, the level (0/−1) at 3.11 eV and the level (−1/−2) at 3.31 eV.", "O₂ is taken as no richer than at 1000 K and 1 bar, and all else is at 0 K. With the Fermi level less than 3.53 eV below the conduction-band bottom its energy is below zero, so it would form until it had pushed the Fermi level back.", "The size correction reaches 4.2 eV, so the energy at a charge of −3 is less sure. Each charge's spin was chosen at a k-point that splits degenerate levels, and in PBEsol unless another came close there, so a higher one may be the true one. HSE06 often makes so wide a gap too narrow, by a few tenths of an eV or, in the widest, by over 2 eV, so levels may lie further from one edge or both than is given, and one just inside the true gap may be missed. The edges' error also passes into the formation energies of charged states, and of those with a shallow or localised carrier."]}, "run_times": {"this_property": ["Our DFT code, r²SCAN single point (6 atoms, 144 k-points): 3 s on 4 vCPUs (AMD EPYC).", "Our DFT code, HSE06 single point with band energies (6 atoms, 75 k-points, bands at 4 k-points): 16 s on 16 vCPUs (AMD EPYC).", "Our DFT code, r²SCAN single point with band energies (6 atoms, 7×7×7 k-mesh, bands at 4 k-points): 8 s on 4 vCPUs (AMD EPYC).", "Our DFT code, r²SCAN DFPT Γ-point phonons, permittivity and Born charges with their ground state (6 atoms, 144 k-points, further k-points of its own for the field's response): 12 s on 4 vCPUs (AMD EPYC).", "pydefect, finite-size charge corrections, 56 runs: 2 to 5 s each on 4 vCPUs, summing to 2.4 min.", "Its runs, timed or not, include those on the perfect crystal, and any on an element, but not those behind its hull of competing phases."]}}